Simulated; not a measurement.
{"formula": "K2Ni2PuS4", "space_group": "C2/m", "property": "band gap", "method": {"name": "HSE06, without phonons or spin–orbit coupling", "program": "dft", "known_error": "In our tests HSE06 gave no result for about one crystal in 500."}, "notes": ["The remaining notes are on the crystal's structure and ground state.", "A partly filled 5f shell has several states in r²SCAN, and a calculation can end in one that is up to 0.1 eV per atom above the lowest, with another gap and another ranking of the magnetic orders. In our tests, r²SCAN's volumes for metals with moments on plutonium ran from 6% too small to 10% too large.", "The ground state's moments on plutonium are the spins alone, without the orbital moments that spin–orbit coupling brings. The real moments on plutonium, and their order, may be quite different, and in many such metals they vanish.", "DFT can miss strong correlation in the 5f bands of plutonium, so the real states at the Fermi level may be quite different.", "r²SCAN can give a metal moments that are too large, or that the real one lacks, and can choose the wrong order."], "caution": "The crystal's structure or ground state is in some doubt; see the notes after the results.", "values": {"band_gap_eV": null}, "structure": {"cell": {"a": 14.364, "b": 3.906, "c": 7.558, "beta": 110.3}, "sites": [["K", "4i", 0.1322, 0, 0.5569], ["Ni", "4i", 0.3148, 0, 0.0126], ["Pu", "2a", 0, 0, 0], ["S", "4i", 0.2026, 0, 0.1649], ["S", "4i", 0.4737, 0, 0.2308]], "relaxed_in": "r²SCAN", "starting_structure": "a calculated one from the Alexandria database"}, "ground_state": {"method": "r²SCAN", "program": "dft", "energy_above_hull_meV_per_atom": 33, "band_gap_eV": 0.0, "band_gap_with_spin_orbit_eV": 0.0, "magnetic_order": "antiferromagnetic", "kind_of_order_is_decided_in_this_method": false}, "notes_on_the_results": {"notes": ["HSE06 gave no result. The run of HSE06 didn't finish.", "The remaining notes are on the crystal's structure and ground state.", "The magnetic order is undecided, since the lowest states are too close to rank with confidence."]}, "run_times": {"this_property": ["HSE06 single point with band energies, unfinished, 2 runs (18 atoms, 48 k-points, bands at 6 k-points, spin-polarised): 10 h each on 32 vCPUs (Intel Xeon).", "PBEsol+U single point, 7 runs (18 atoms, 12 k-points, spin-polarised): 20 s to 3.1 min each on 4 vCPUs (Intel Xeon), summing to 6.8 min.", "PBEsol+U search for the lowest filling of the orbitals (18 atoms, 12 k-points, spin-polarised, light settings): 2.8 min on 4 vCPUs (Intel Xeon).", "HSE06 single point with band energies, with its SCF unconverged, 4 runs (18 atoms, 48 k-points, bands at 6 k-points, spin-polarised): 6.5 to 8.2 min each on 32 vCPUs (Intel Xeon), summing to 30 min.", "Together these used 657 vCPU-hours."]}}